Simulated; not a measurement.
{"formula": "LaRh2", "space_group": "Fd-3m", "property": "relaxed structure and ground state", "method": {"name": "MS2", "program": "VASP 6.6.1", "in_general": "The crystal is relaxed with density functional theory in VASP, a plane-wave PAW code, using MS2, a meta-GGA functional, with spin. DFT starts from a learned potential's guess (PET-MAD or PET-OMat) where that lies near the starting structure, and from the starting structure too where the guess goes far. A few collinear magnetic orders are tried wherever a moment survives, and the relaxation keeps the starting symmetry unless such an order lowers it. All this is at 0 K, for perfectly ordered crystals, without zero-point energy, spin–orbit coupling, a Hubbard U or long-range dispersion forces. VASP gives the energies, forces and stresses, and our own optimiser moves the atoms and the cell, with the stress corrected for the finite cutoff. In our tests, runs on one structure settled in states up to 0.17 eV per atom apart, and volumes were up to 8% too small."}, "values": {"volume_Å3_per_atom": 18.25, "density_g_per_cm3": 10.45, "formation_energy_eV_per_atom": -0.657, "band_gap_eV": 0.0, "magnetic_order": "none"}, "structure": {"origin_choice": 2, "cell": {"a": 7.595}, "sites": [["La", "8a", 0.125, 0.125, 0.125], ["Rh", "16d", 0.5, 0.5, 0.5]], "relaxed_in": "MS2", "starting_structure": "a measured one from the Crystallography Open Database", "before_relaxation": {"space_group": "Fd-3m", "origin_choice": 2, "cell": {"a": 7.628}, "sites": [["La", "8a", 0.125, 0.125, 0.125], ["Rh", "16d", 0.5, 0.5, 0.5]]}}, "measured": ["Measured at an unlisted temperature: a = 7.628 Å (Transactions of the Metallurgical Society of AIME 245, 1561, 1969; COD 1539384). The relaxed volume is 1.3% smaller."], "notes_on_the_results": {"notes": ["Relaxed LaRh₂: space group Fd-3m, 6 atoms in the primitive cell, 18.25 Å³ per atom, 10.45 g/cm³", "Neighbours: La has 12 Rh at 3.15 Å and 4 La at 3.29 Å. Rh has 6 Rh at 2.69 Å and 6 La at 3.15 Å [icosahedron].", "Formation energy: −0.657 eV per atom, from double hcp La (space group P6_3/mmc) and fcc Rh (space group Fm-3m).", "Magnetism: no moments. No lower state came from starting with parallel spins.", "Band gap (MS2): none, so it is a metal. The density of states at the Fermi level, averaged over about 0.1 eV, is 0.39 per eV per atom."]}, "run_times": {"this_calculation": ["The learned potential PET-MAD, first guess at the structure, which DFT may not use (6 atoms): 12 s on 4 vCPUs (AMD EPYC).", "VASP, MS2 single point, 4 runs (6 atoms): from 1.9 min (4×4×4 k-mesh, spin-polarised, light settings) to 4.8 min (432 k-points) on 4 vCPUs, summing to 13 min.", "The learned potential PET-OMat, finite-difference Hessian to precondition DFT's relaxation (6 atoms): 10 s on 4 vCPUs (AMD EPYC).", "VASP, MS2 relaxation (6 atoms, 6×6×6 k-mesh, 3 steps): 13 min on 4 vCPUs (AMD EPYC).", "VASP, MS2 single point with band energies (6 atoms, 432 k-points, bands at 45 k-points): 3.7 min on 4 vCPUs (Intel Xeon).", "Together these used 2.1 vCPU-hours."]}}